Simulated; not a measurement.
{"formula": "Tl2MnSb2S6", "space_group": "C2/m", "property": "orbital make-up of the electronic states", "method": {"name": "r²SCAN+rVV10, with Löwdin's projections of the states", "program": "our DFT code", "known_error": "In our tests on 61 crystals, our DFT code and VASP agreed within 0.05 eV on a centre and 1 point on a share nine times in ten, but another choice of orbitals often changes a share by 10 to 60% of itself, and typically moves a centre by 0.1 eV, or by 0.3 for an early metal's d and 0.7 for a metal's p."}, "notes": ["Our DFT code projects the states on free atoms' orbitals, made orthogonal by Löwdin's method, and our own script averages over energy, so counts and shares are approximate.", "A shell's centre is the mean energy of the middle 80% of its filled states, over all its element's atoms, and its marks are the means around their 10% and 90% points. Its count includes its share of the bonds, so a formally empty shell has one too.", "Energies are from the Fermi level, and states are counted down to −12 eV, or −17 for Tl 6s, Tl 6p, Sb 5s, Sb 5p and S 3p. A shell may have gaps between its marks, so its centre is a mean and needn't be a level. Weight in a distant band can pull a mark far out, and the centre too.", "Densities of states are of both spins, and are converged to about 5%, except beside narrow peaks and in dips. Those at the Fermi level are averaged over about 0.1 eV, so beside a steep edge they take in its tail.", "The rest of the states lies in shells that aren't named, such as most elements' outer s, or in no orbital, as between the atoms. Most metals' empty p shells aren't projected on, so their neighbours' counts and shares take in part of that weight.", "These states are calculated without spin–orbit coupling, which would split Sb 5p and Tl 6p.", "The remaining notes are on the crystal's structure and ground state.", "Without a U, r²SCAN+rVV10 can turn an insulating sulfide or selenide with moments into a metal, as r²SCAN did GaV₄S₈ in our tests, though most such metals had no gap in HSE06 either.", "r²SCAN+rVV10 can give a metal moments that are too large, or that the real one lacks, and can choose the wrong order."], "values": {"filled_shells": {"Tl 6s": {"electrons_per_atom": 1.8, "centre_eV": -4.88, "lower_mark_eV": -6.8, "upper_mark_eV": -1.4}, "Tl 6p": {"electrons_per_atom": 1.0, "centre_eV": null, "lower_mark_eV": null, "upper_mark_eV": -0.9}, "Mn 3d": {"electrons_per_atom": 5.3, "centre_eV": -3.21, "lower_mark_eV": -4.6, "upper_mark_eV": -1.1}, "Sb 5s": {"electrons_per_atom": 1.8, "centre_eV": -8.8, "lower_mark_eV": -14.4, "upper_mark_eV": -0.8}, "Sb 5p": {"electrons_per_atom": 2.3, "centre_eV": null, "lower_mark_eV": null, "upper_mark_eV": -2.8}, "S 3p": {"electrons_per_atom": 4.6, "centre_eV": -3.23, "lower_mark_eV": -6.2, "upper_mark_eV": -1.1}}, "states_at_the_fermi_level_per_eV_per_atom": 0.4, "mean_states_per_eV_per_atom_in_ranges_from_the_fermi_level": {"−1.5 to 0 eV": 0.35, "−0.3 to 0 eV": 0.48, "0 to 0.3 eV": 0.37, "0 to 1.5 eV": 0.13}, "shares_at_the_fermi_level_percent": {"S 3p": 62, "Sb 5s": 15, "Mn 3d": 11, "Tl 6p": 5, "Tl 6s": 2, "Sb 5p": 1, "the rest": 4}, "states_at_the_fermi_level_per_eV_per_atom_of_its_element": {"Tl 6s": 0.04, "Tl 6p": 0.12, "Mn 3d": 0.49, "Sb 5s": 0.33, "Sb 5p": 0.027, "S 3p": 0.46}}, "structure": {"cell": {"a": 6.568, "b": 11.21, "c": 7.691, "beta": 107.53}, "sites": [["Tl", "4g", 0, 0.1748, 0], ["Mn", "2c", 0, 0, 0.5], ["Sb", "4h", 0, 0.3341, 0.5], ["S", "4i", 0.2514, 0, 0.2948], ["S", "8j", 0.2231, 0.1535, 0.6934]], "relaxed_in": "r²SCAN+rVV10", "starting_structure": "a calculated one from the Alexandria database"}, "ground_state": {"method": "r²SCAN+rVV10", "program": "our DFT code", "energy_above_hull_meV_per_atom": 78, "magnetic_order": "ferromagnetic"}, "notes_on_the_results": {"notes": ["Part of Tl 6p lies far down, among the s bands, which pull its lower mark down to −13.7 eV, and can pull its centre too, which comes out at −5.51 eV, so neither is given as a value.", "Part of Sb 5p lies far down, among the s bands, which pull its lower mark down to −13.5 eV, and can pull its centre too, which comes out at −5.76 eV, so neither is given as a value.", "Within 1.5 eV of the Fermi level the density of states, per eV and atom and averaged over about 0.1 eV, is highest (0.52) at −0.45 eV. It stays above half of that from −0.68 to +0.42 eV. Unaveraged, it is under 0.002, as in a gap or a very light band, from about +0.58 to +1.28 eV."]}, "run_times": {"this_property": ["Our DFT code, r²SCAN+rVV10 single point with density of states (11 atoms, 245 k-points, 1,296-point k-mesh for the density of states, spin-polarised): 54 s on 16 vCPUs (AMD EPYC)."]}}